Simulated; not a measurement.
{"formula": "ScZrCu2", "space_group": "Cmcm", "property": "electric field gradients and quadrupole couplings", "method": {"name": "r²SCAN", "program": "dft", "known_error": "In our tests on 74 crystals, none a known magnet or with a U, 83 quadrupole couplings lay typically 10% from the measured ones, but small ones can be far off, and in four salts with nearly degenerate d orbitals Fe's Mössbauer splittings were mostly 1.6 to 3 times too large."}, "notes": ["The gradients are for atoms at rest. Vzz is the tensor's principal value of largest size. A coupling is the size of eQVzz/h, for the isotope's tabulated quadrupole moment Q (Stone, IAEA, INDC(NDS)-0833, 2021). A site's number counts its element's sites in the structure's order.", "The gradients are those of the magnetic state, whose order, uneven filling of the orbitals or slight distortion can give a site a gradient or an asymmetry that the structure's symmetry forbids. Where it makes a site's atoms differ, the largest is given. An NQR line leaves out the hyperfine field of that order, which would split it."], "caution": "Some of these results are doubtful; see the notes after them.", "values": {"sites": {"Sc": {"Vzz_1e21_V_per_m2": 0.83, "asymmetry": 0.08, "isotope": "45Sc", "quadrupole_coupling_size_MHz": 4.39, "highest_NQR_line_MHz": 0.941}, "Zr": {"Vzz_1e21_V_per_m2": -1.97, "asymmetry": 0.57, "isotope": "91Zr", "quadrupole_coupling_size_MHz": 8.39, "highest_NQR_line_MHz": 2.38}, "Cu1": {"Vzz_1e21_V_per_m2": -3.25, "asymmetry": 0.86, "Vzz_axis": "along b", "isotope": "63Cu", "quadrupole_coupling_size_MHz": 17.3, "highest_NQR_line_MHz": 9.63}, "Cu2": {"Vzz_1e21_V_per_m2": 4.06, "asymmetry": 0.69, "Vzz_axis": "along a", "isotope": "63Cu", "quadrupole_coupling_size_MHz": 21.6, "highest_NQR_line_MHz": 11.6}}}, "structure": {"cell": {"a": 3.196, "b": 20.103, "c": 4.29}, "sites": [["Sc", "4c", 0, 0.0541, 0.25], ["Zr", "4c", 0, 0.8037, 0.25], ["Cu", "4c", 0, 0.4181, 0.25], ["Cu", "4c", 0, 0.6612, 0.25]], "relaxed_in": "r²SCAN", "starting_structure": "a calculated one from the Alexandria database"}, "ground_state": {"method": "r²SCAN", "program": "dft", "energy_above_hull_meV_per_atom": 35, "magnetic_order": "ferromagnetic", "kind_of_order_is_decided_in_this_method": false}, "notes_on_the_results": {"notes": ["By Löwdin's projections, Cu1's d orbitals hold 9.67 electrons, and dxy + dx²−y² − (dxz + dyz)/2 − dz² is 0.00, with z along the axis of Vzz; Cu2's d orbitals hold 9.63 electrons, and dxy + dx²−y² − (dxz + dyz)/2 − dz² is −0.03, with z along the axis of Vzz. These counts move charge from anions to cations, so they compare only between sites with like neighbours, and to about 0.03 electron. A positive imbalance makes Vzz more positive, but uneven p orbitals, which aren't counted, often outweigh it.", "At Sc and Zr, a coarser mesh of k-points may change the gradient by up to a quarter, or by 0.04 × 10²¹ V/m² where it is small.", "Where the asymmetry is near 1, Vzz's sign and axis say little.", "The remaining notes are on the crystal's structure and ground state.", "The magnetic order is undecided, since the lowest states are too close to rank with confidence. DFT often gives a metal weak moments that the real one lacks, so this one's may not be real."]}, "run_times": {"this_property": ["r²SCAN single point with electric field gradients, 2 runs (8 atoms, spin-polarised): 73 s (1,440 k-points) and 3.8 min (3,200 k-points) on 16 vCPUs (Intel Xeon).", "r²SCAN single point (8 atoms, 720 k-points, spin-polarised): 26 s on 16 vCPUs (AMD EPYC).", "Together these used 86 vCPU-minutes."]}}